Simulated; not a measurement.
{"formula": "MgPdPt2O6", "space_group": "Cmmm", "property": "effective masses", "method": {"name": "r²SCAN without spin–orbit coupling or phonons, as the bare bands' conductivity masses, averaged over each edge's carriers at 300 K", "program": "The DFT code and BoltzTraP2 26.3.1"}, "notes": ["A carrier's mass is the harmonic mean over directions.", "The distance to the next band is the least at one k-point, among the states within 0.1 eV of the edge.", "Coordinates of k are in the reciprocal axes of the conventional cell."], "caution": "Some of these results are doubtful; see the notes after them.", "structure": {"cell": {"a": 7.079, "b": 9.92, "c": 3.17}, "sites": [["Mg", "2a", 0, 0, 0], ["Pd", "2b", 0.5, 0, 0], ["Pt", "4f", 0.25, 0.25, 0.5], ["O", "4j", 0, 0.1482, 0.5], ["O", "8p", 0.2125, 0.3723, 0]], "relaxed_in": "r²SCAN", "starting_structure": "a calculated one from the Open Quantum Materials Database"}, "values": {"electron_mass_mₑ": 2.5, "electron_masses_by_direction_mₑ": {"along c": 1.6, "along a": 3.2, "along b": 3.3}, "electron_density_of_states_mass_mₑ": 3.6, "effective_density_of_conduction_states_at_300_K_per_cm3": 1.7e+20, "conduction_bottom_at": "near k = (0.02, 0.61, 0.5)", "distance_to_the_next_conduction_band_eV": 0.22, "hole_mass_mₑ": 1.4, "hole_masses_by_direction_mₑ": {"along c": 0.51, "along b": 11, "along a": 17}, "hole_density_of_states_mass_mₑ": 3.7, "effective_density_of_valence_states_at_300_K_per_cm3": 1.8e+20, "valence_top_at": "zone-boundary point k = (0, 1, 0.5)", "distance_to_the_next_valence_band_eV": 0.88}, "ground_state": {"method": "r²SCAN", "program": "dft", "energy_above_hull_meV_per_atom": 0, "magnetic_order": "none"}, "notes_on_the_results": {"notes": ["HSE06 puts the conduction bottom at zone-boundary point k = (0, 1, 0.5), so the electrons' masses may differ from these.", "The gap of these bands, 0.98 eV, is well under HSE06's with spin–orbit coupling, 2.18, so their edges may be other states than the real ones, or have other shapes.", "The remaining notes are on the crystal's structure and ground state.", "In our tests on compounds of Rh, Ir, Pd, Pt or Au with oxygen or a halogen, so narrow a gap in r²SCAN was typically 45 to 65% narrower than HSE06's, which may itself be too wide."], "on_the_method": {"known_error": "These bands' gap is far from HSE06's, which our tests don't cover, and a light band's mass can then be off by a factor of two or more."}}, "run_times": {"this_property": ["r²SCAN single point with band energies, 3 runs (10 atoms, 240 k-points): from 10 s (bands at 1 k-point) to 20 s (bands at 80 k-points) on 4 vCPUs (AMD EPYC), summing to 44 s.", "r²SCAN single point with band energies, 4 runs (10 atoms, 240 k-points): from 8 s (bands at 252 k-points) to 13 s (bands at 320 k-points) on 16 vCPUs (AMD EPYC), summing to 40 s.", "BoltzTraP2, band interpolation and Boltzmann transport (10 atoms, 3 bands, 686 irreducible k-points): 28 s on 4 vCPUs (Intel Xeon).", "Together these used 15 vCPU-minutes."]}}